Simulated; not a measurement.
{"formula": "Rb2SrThS4", "space_group": "P2/m", "property": "relaxed structure and formation energy", "method": {"name": "r²SCAN+rVV10", "program": "our DFT code"}, "notes": ["A learned potential took the relaxation's first steps, and DFT finished it. No distortion of lower symmetry was looked for, except any that an order of spins or orbitals brings, so the crystal may be unstable against one.", "The values with spin–orbit coupling rest on a further run, with no atom moved. All the others leave it out. In our tests on ThN and ThTe, the coupling raised the formation energy by 0.01 eV per atom in our DFT code, but by 0.06 and 0.03 in VASP.", "The hull is built from a list of measured and predicted phases of these elements, in the same method. Most of those were relaxed by a learned potential and then loosely by DFT, which in a few left the potential's cell as it was.", "In our tests the cohesive energies of Th to Cm missed by up to 1 eV per atom.", "A label such as Rb1 counts that element's sites, in the structure's order.", "The formation energy is relative to bcc Rb, fcc Sr (ferromagnetic in r²SCAN+rVV10, unlike the real metal; the moments lower that metal by about 8 meV per Sr atom), fcc Th and orthorhombic S₈.", "Our list of phases has no other structure of this formula, so none was compared.", "Thorium has no stable isotope, so this crystal is radioactive.", "The gap in r²SCAN+rVV10 is typically 20 to 30% too narrow, by our tests."], "values": {"formation_energy_eV_per_atom": -2.086, "energy_above_hull_meV_per_atom": 1, "cohesive_energy_eV_per_atom": 4.87, "band_gap_eV": 2.67, "gap_is_direct": false, "least_direct_gap_eV": 2.7, "density_g_per_cm3": 4.27, "volume_Å3_per_atom": 30.09, "magnetic_order": "none", "formation_energy_with_spin_orbit_eV_per_atom": -2.086, "band_gap_with_spin_orbit_eV": 2.67, "least_direct_gap_with_spin_orbit_eV": 2.68, "dimensions_of_bonding": 3, "is_polar": false, "nearest_neighbours_Å": {"Th–S": 2.76, "Sr–S": 2.98, "Rb–S": 3.27}, "neighbours": {"Rb1": "6 S (4 at 3.41 and 2 at 3.47 Å) [RbS₆ octahedron, angles 78 to 102°]", "Rb2": "6 S (2 at 3.27 and 4 at 3.30 Å) [RbS₆ octahedron, angles 76 to 104°]", "Sr": "6 S (4 at 2.98 and 2 at 3.00 Å) [SrS₆ octahedron, angles 82 to 98°]", "Th": "6 S (2 at 2.76 and 4 at 2.85 Å) [ThS₆ octahedron, angles 83 to 97°]", "S1": "1 Th at 2.76 Å, 2 Sr at 2.98 Å and 3 Rb (2 at 3.30 and 1 at 3.47 Å)", "S2": "2 Th at 2.85 Å, 1 Sr at 3.00 Å and 3 Rb (1 at 3.27 and 2 at 3.41 Å)"}, "lowest_mixture_of_other_formulas": [{"formula": "Rb2ThS3", "space_group": "C2/m", "share_of_atoms": 0.75, "formation_energy_eV_per_atom": -1.954, "structure_is_from": "Alexandria"}, {"formula": "SrS", "space_group": "Fm-3m", "share_of_atoms": 0.25, "formation_energy_eV_per_atom": -2.489, "structure_is_from": "the Materials Project"}], "energy_above_that_mixture_meV_per_atom": 1}, "structure": {"cell": {"a": 7.405, "b": 4.277, "c": 7.987, "beta": 107.87}, "sites": [["Rb", "1a", 0, 0, 0], ["Rb", "1e", 0.5, 0.5, 0], ["Sr", "1f", 0, 0.5, 0.5], ["Th", "1g", 0.5, 0, 0.5], ["S", "2m", 0.2556, 0, 0.701], ["S", "2n", 0.2831, 0.5, 0.3007]], "relaxed_in": "r²SCAN+rVV10", "before_relaxation": {"source": "a calculated one from the Alexandria database", "space_group": "P2/m", "cell": {"a": 7.485, "b": 4.311, "c": 8.083, "beta": 107.9}, "sites": [["Rb", "1a", 0, 0, 0], ["Rb", "1e", 0.5, 0.5, 0], ["Sr", "1f", 0, 0.5, 0.5], ["Th", "1g", 0.5, 0, 0.5], ["S", "2m", 0.2564, 0, 0.6982], ["S", "2n", 0.2858, 0.5, 0.3037]]}}, "notes_on_the_results": {"notes": ["Through its 6 S, Sr shares edges with 2 Sr and 4 Th. Through its 6 S, Th shares edges with 4 Sr and 2 Th. That count leaves out Rb.", "No moments survive from a start with parallel spins.", "The band gap is indirect, from the zone-boundary point k = (0.5, 0, −0.5) to Γ. The least direct gap lies at Γ. Here k is in the reciprocal axes of the conventional cell."], "on_the_method": {"known_error": "On compounds with a large volume per atom in our tests, it missed measured formation enthalpies by 0.06 eV per atom and volumes by 1.7% on average. Its competing phases and elements may have used any of our builds. Put on one zero, their energies agreed within 0.13 meV per atom in nine of ten, but about one magnetic run in fifty ended in another state."}}, "run_times": {"relaxation_and_ground_state": ["The learned potential PET-MAD, first guess at the structure, which DFT may not use (8 atoms): 13 s on 4 vCPUs (Intel Xeon).", "Our DFT code, r²SCAN+rVV10 single point, 3 runs (8 atoms): from 9 s (32 k-points) to 14 s (168 k-points) on 4 vCPUs, summing to 33 s.", "Our DFT code, r²SCAN+rVV10 relaxation (8 atoms, 36 k-points, 5 steps): 13 s on 4 vCPUs (Intel Xeon).", "Our DFT code, r²SCAN+rVV10 single point with band energies (8 atoms, 36 k-points, bands at 108 k-points): 7 s on 16 vCPUs (AMD EPYC).", "Our DFT code, r²SCAN+rVV10 single point with band energies (8 atoms, 36 k-points, bands at 30 k-points): 9 s on 4 vCPUs (Intel Xeon).", "Our DFT code, r²SCAN+rVV10+SOC single point with band energies (8 atoms, 32 k-points, bands at 11 k-points): 8 s on 16 vCPUs (AMD EPYC).", "Together these used 8.5 vCPU-minutes."]}}